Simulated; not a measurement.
{"formula": "La2Cu5Zn12", "space_group": "R-3m", "property": "relaxed structure and formation energy", "method": {"name": "r²SCAN", "program": "dft", "known_error": "On alloys and other crystals with few anions or none in our tests, it missed measured formation enthalpies by 0.05 eV per atom and volumes by 1.5% on average. Its competing phases and elements may have used any of our builds. Put on one zero, their energies agreed within 0.13 meV per atom in nine of ten, but about one magnetic run in fifty ended in another state."}, "notes": ["A learned potential took the relaxation's first steps, and DFT finished it. No distortion of lower symmetry was looked for, except any that an order of spins or orbitals brings, so the crystal may be unstable against one.", "The hull is built from a list of measured and predicted phases of these elements, in the same method. Most of those were relaxed by a learned potential and then loosely by DFT, which in a few left the potential's cell as it was.", "In our tests the cohesive energies of 22 transition metals missed by 0.4 eV per atom on average, and a compound carries its elements' errors in proportion.", "The states at the Fermi level are averaged over about 0.1 eV.", "A label such as Cu1 counts that element's sites, in the structure's order.", "The formation energy is relative to double hcp La, fcc Cu and hcp Zn.", "Our list of phases has no other structure of this formula, so none was compared."], "values": {"formation_energy_eV_per_atom": -0.263, "energy_above_hull_meV_per_atom": 20, "cohesive_energy_eV_per_atom": 2.63, "band_gap_eV": 0.0, "states_at_fermi_level_per_eV_per_atom": 0.39, "unenhanced_sommerfeld_coefficient_mJ_per_K2_per_mol_of_atoms": 0.91, "density_g_per_cm3": 7.74, "volume_Å3_per_atom": 15.58, "magnetic_order": "none", "dimensions_of_bonding": 3, "is_polar": false, "nearest_neighbours_Å": {"Cu–Zn": 2.53, "Zn–Zn": 2.53, "Cu–Cu": 2.59, "La–Cu": 3.11}, "neighbours": {"La": "4 Cu (1 at 3.11 and 3 at 3.41 Å) and 15 Zn at 3.21 to 3.45 Å", "Cu1": "4 Cu (1 at 2.59 and 3 at 2.71 Å), 9 Zn (3 at 2.70 and 6 at 2.84 Å) and 1 La at 3.11 Å", "Cu2": "8 Zn (4 at 2.53 and 4 at 2.54 Å), 2 Cu at 2.71 Å and 2 La at 3.41 Å [icosahedron]", "Zn1": "6 Zn (2 at 2.53, 2 at 2.66 and 2 at 2.77 Å), 4 Cu (2 at 2.53 and 2 at 2.84 Å) and 2 La at 3.21 Å [distorted icosahedron]", "Zn2": "3 Cu (2 at 2.54 and 1 at 2.70 Å), 6 Zn (2 at 2.65, 2 at 2.66 and 2 at 2.77 Å) and 3 La (1 at 3.25, 1 at 3.26 and 1 at 3.45 Å) [distorted icosahedron]"}, "lowest_mixture_of_other_formulas": [{"formula": "LaCu2Zn9", "space_group": "I4_1/amd", "share_of_atoms": 0.632, "formation_energy_eV_per_atom": -0.292, "structure_is_from": "Alexandria"}, {"formula": "LaCu2Zn3", "space_group": "P6/mmm", "share_of_atoms": 0.316, "formation_energy_eV_per_atom": -0.313, "structure_is_by_analogy": true}, {"formula": "Cu", "share_of_atoms": 0.053}], "energy_above_that_mixture_meV_per_atom": 20}, "structure": {"cell": {"a": 8.896, "c": 12.956}, "sites": [["La", "6c", 0, 0, 0.3401], ["Cu", "6c", 0, 0, 0.1001], ["Cu", "9d", 0.5, 0, 0.5], ["Zn", "18f", 0.2839, 0, 0], ["Zn", "18h", 0.1624, 0.8376, 0.1791]], "relaxed_in": "r²SCAN", "before_relaxation": {"source": "a calculated one from the Alexandria database", "space_group": "R-3m", "cell": {"a": 8.992, "c": 13.166}, "sites": [["La", "6c", 0, 0, 0.3393], ["Cu", "6c", 0, 0, 0.1002], ["Cu", "9d", 0.5, 0, 0.5], ["Zn", "18f", 0.2849, 0, 0], ["Zn", "18h", 0.1623, 0.8377, 0.1801]]}}, "notes_on_the_results": {"notes": ["The relaxed crystal is itself among the listed phases, one from Alexandria.", "No lower state came from starting with parallel spins."]}, "run_times": {"relaxation_and_ground_state": ["The learned potential PET-MAD, first guess at the structure, which DFT may not use (19 atoms): 15 s on 4 vCPUs (AMD EPYC).", "r²SCAN single point, 2 runs (19 atoms): 11 s (112 k-points, light settings) and 18 s (32 k-points, spin-polarised) on 4 vCPUs (AMD EPYC).", "r²SCAN single point, 3 runs (19 atoms): from 9 s (112 k-points, spin-polarised, light settings) to 13 s (400 k-points) on 16 vCPUs (AMD EPYC), summing to 32 s.", "r²SCAN relaxation (19 atoms, 175 k-points, 4 steps): 14 s on 16 vCPUs (AMD EPYC).", "r²SCAN single point with band energies (19 atoms, 175 k-points, bands at 98 k-points): 15 s on 16 vCPUs (AMD EPYC).", "Together these used 19 vCPU-minutes."]}}